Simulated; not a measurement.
{"formula": "Li3AmAs2", "space_group": "P-3m1", "property": "plasma frequency and Fermi velocity", "method": {"name": "r²SCAN", "program": "The DFT code and BoltzTraP2 26.3.1", "known_error": "In our tests on 28 metals, its plasma frequencies missed the measured ones by 13% in the median and were mostly too high, most of all in the magnets Fe and FeSn, at 1.7 and 2.6 times the measured."}, "notes": ["BoltzTraP2 interpolated the bands from 328 irreducible k-points. The sums over the Fermi surface are at 300 K, without spin–orbit coupling. The plasma frequency is Drude's, unscreened. All electrons are taken to have one mean free path λ, which isn't calculated. Correlations that make electrons heavier are left out.", "In reality an actinide's 5f bands are much changed by spin–orbit coupling and by correlation, which are left out, so these figures are only a rough guide wherever those bands reach the Fermi level.", "These are the figures of the magnetic order that is given, and can change much with that order.", "The remaining notes are on the crystal's structure and ground state.", "Nearly all the compounds of Am from which the hull is built are copies of like elements' compounds, so a missing competing phase is likelier than usual.", "A partly filled 5f shell has several states in r²SCAN, and a calculation can end in one that is up to 0.1 eV per atom above the lowest, with another gap and another ranking of the magnetic orders. In our tests, r²SCAN's volumes for metals with moments on americium ran from 4 to 15% too large. In our tests against measurement, r²SCAN bound trivalent americium too weakly, by about 0.8 eV for each Am atom, and tetravalent by 0.4. So it can make americium divalent where it really isn't.", "The ground state's moments on americium are the spins alone, without the orbital moments that spin–orbit coupling brings. In trivalent americium, the usual kind, the orbital moment cancels the spin, so americium may really have no moment.", "DFT can miss strong correlation in the 5f bands of americium, so the real states at the Fermi level may be quite different.", "r²SCAN can give a metal moments that are too large, or that the real one lacks, and can choose the wrong order."], "values": {"plasma_frequency_eV": 2.49, "rms_fermi_velocity_1e5_m_per_s": 2.92, "resistivity_times_mean_free_path_1e-16_ohm_m2": 24.0, "lowest_plasma_frequency_eV": 1.1, "highest_plasma_frequency_eV": 2.95, "resistivity_times_mean_free_path_along_best_axis_1e-16_ohm_m2": 17.5, "resistivity_times_mean_free_path_along_worst_axis_1e-16_ohm_m2": 89.7}, "structure": {"cell": {"a": 4.285, "c": 6.864}, "sites": [["Li", "1a", 0, 0, 0], ["Li", "2d", "1/3", "2/3", 0.1454], ["Am", "1b", 0, 0, 0.5], ["As", "2d", "1/3", "2/3", 0.754]], "relaxed_in": "r²SCAN", "starting_structure": "a guess, made by putting other elements into another crystal's structure, with its cell estimated from like compounds, by learned potentials and a fit to DFT's volumes"}, "ground_state": {"method": "r²SCAN", "program": "dft", "energy_above_hull_meV_per_atom": 0, "magnetic_order": "antiferromagnetic"}, "notes_on_the_results": {"notes": ["The plasma frequency is 2.95 eV in the ab plane and 1.10 along c, with a root mean square of 2.49. On their own k-mesh, these sums have 0.51 states per eV and atom at the Fermi level.", "The resistivity times λ is 17.5 × 10⁻¹⁶ Ω m² in the ab plane and 89.7 along c, with a harmonic mean of 24.0."]}, "run_times": {"this_property": ["r²SCAN single point with band energies, 5 runs (12 atoms, 588 k-points, spin-polarised): from 11 s (bands at 54 k-points) to 80 s (bands at 320 k-points) on 16 vCPUs, summing to 3.1 min.", "BoltzTraP2, band interpolation and Boltzmann transport, 3 runs (12 atoms, 10 bands): from 3 s (54 irreducible k-points) to 4 s (328 irreducible k-points) on 4 vCPUs (AMD EPYC), summing to 10 s.", "Together these used 50 vCPU-minutes."]}}